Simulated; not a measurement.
{"formula": "NaHSeO4", "space_group": "P2_1/c", "property": "relaxed structure and formation energy", "method": {"name": "r²SCAN", "program": "dft", "known_error": "On oxides and halides in our tests, it missed measured formation enthalpies by 0.07 eV per atom and volumes by 1% on average. Its competing phases and elements may have used any of our builds. Put on one zero, their energies agreed within 0.13 meV per atom in nine of ten, but about one magnetic run in fifty ended in another state."}, "notes": ["A learned potential took the relaxation's first steps, and DFT finished it. No distortion of lower symmetry was looked for, except any that an order of spins or orbitals brings, so the crystal may be unstable against one.", "The hull is built from a list of measured and predicted phases of these elements, in the same method. Most of those were relaxed by a learned potential and then loosely by DFT, which in a few left the potential's cell as it was.", "A label such as O1 counts that element's sites, in the structure's order.", "The formation energy is relative to bcc Na, H₂ molecules, trigonal Se and O₂ molecules.", "The gap in r²SCAN is typically 20 to 30% too narrow, by our tests."], "values": {"formation_energy_eV_per_atom": -1.148, "energy_above_hull_meV_per_atom": 0, "cohesive_energy_eV_per_atom": 3.62, "band_gap_eV": 4.53, "gap_is_direct": false, "least_direct_gap_eV": 4.54, "density_g_per_cm3": 3.07, "volume_Å3_per_atom": 12.92, "magnetic_order": "none", "dimensions_of_bonding": 3, "is_polar": false, "nearest_neighbours_Å": {"H–O": 1.0, "Se–O": 1.62, "Na–O": 2.36}, "neighbours": {"Na": "6 O at 2.36 to 2.47 Å", "H": "1 O at 1.00 Å, facing 1 O at 1.68 Å (O–H···O 158°)", "Se": "4 O (2 at 1.62, 1 at 1.64 and 1 at 1.75 Å) [SeO₄ tetrahedron, angles 105 to 115°]", "O1 and O2": "1 Se at 1.62 Å and 2 Na at 2.36 to 2.42 Å", "O3": "1 H at 1.00 Å, 1 Se at 1.75 Å and 1 Na at 2.47 Å", "O4": "1 Se at 1.64 Å and 1 Na at 2.43 Å"}, "shortest_distances_of_other_pairs_Å": {"Na–Na": 3.81}, "lowest_mixture_of_other_formulas": [{"formula": "Na5H7Se4O18", "space_group": "P-1", "share_of_atoms": 0.405, "formation_energy_eV_per_atom": -1.202, "structure_is_from": "the Materials Project"}, {"formula": "Na3H5Se4O16", "space_group": "P-1", "share_of_atoms": 0.333, "formation_energy_eV_per_atom": -1.05, "structure_is_from": "the Materials Project"}, {"formula": "Na2Se2O7", "space_group": "P-1", "share_of_atoms": 0.262, "formation_energy_eV_per_atom": -1.155, "structure_is_from": "the Materials Project"}], "energy_above_that_mixture_meV_per_atom": -8}, "measured": ["Measured at an unlisted temperature: a = 5.295 Å, b = 7.873 Å, c = 9.427 Å and β = 112.06° (Kristallografiya 44, 448, 1999; COD 1522305). The relaxed volume is 0.7% smaller. In the measured cell, the relaxed fractional coordinates put every atom within 0.08 Å of its measured place.", "Measured on NaHSeO4 (phase not stated): formation enthalpy -821.4 kJ/mol (298 K).", "Measured on NaHSeO4 (phase not stated): formation enthalpy -821.4 kJ/mol, or -1.2162 eV/atom (298 K).", "Measured: volume 13.01 Å³/atom (diffraction)."], "structure": {"cell": {"a": 5.283, "b": 7.899, "c": 9.34, "beta": 111.83}, "sites": [["Na", "4e", -0.0028, 0.0019, 0.2954], ["H", "4e", 0.3731, 0.0366, 0.1317], ["Se", "4e", 0.4151, 0.7252, 0.5619], ["O", "4e", 0.2294, 0.6086, 0.0484], ["O", "4e", 0.2683, 0.2456, 0.8232], ["O", "4e", 0.2714, 0.5677, 0.6393], ["O", "4e", 0.3808, 0.6552, 0.3907]], "relaxed_in": "r²SCAN", "before_relaxation": {"source": "a measured one from the Crystallography Open Database", "space_group": "P2_1/c", "cell": {"a": 5.295, "b": 7.873, "c": 9.427, "beta": 112.06}, "sites": [["Na", "4e", 0.0001, 0.0001, 0.2964], ["H", "4e", 0.361, 0.035, 0.133], ["Se", "4e", 0.413, 0.725, 0.5623], ["O", "4e", 0.2286, 0.6098, 0.0497], ["O", "4e", 0.2719, 0.2459, 0.8231], ["O", "4e", 0.272, 0.5677, 0.637], ["O", "4e", 0.3785, 0.6579, 0.3928]]}}, "notes_on_the_results": {"notes": ["Through its 6 O, Na shares an edge with 1 Na, and corners with 2 Na (Na–O–Na 113°) and 6 Se. Through its 4 O, Se shares corners with 6 Na.", "Another structure of this formula, one from the Materials Project in space group P1, is level with the crystal, and its volume is about 2% smaller.", "The relaxed crystal is itself among the listed phases, one from the Materials Project, and the Materials Project or the COD lists a sample in its space group.", "No moments survive from a start with parallel spins.", "The band gap is indirect, from the zone-boundary point k = (0.5, 0, 0) to Γ. The least direct gap lies at Γ. Here k is in the reciprocal axes of the conventional cell."]}, "run_times": {"relaxation_and_ground_state": ["The learned potential PET-MAD, first guess at the structure, which DFT may not use (28 atoms): 12 s on 4 vCPUs (Intel Xeon).", "r²SCAN single point (28 atoms, 24 k-points, spin-polarised): 21 s on 4 vCPUs (AMD EPYC).", "r²SCAN single point (28 atoms, 112 k-points): 9 s on 16 vCPUs (AMD EPYC).", "r²SCAN relaxation (28 atoms, 24 k-points, 7 steps): 11 s on 16 vCPUs (AMD EPYC).", "r²SCAN single point with band energies (28 atoms, 24 k-points, bands at 77 k-points): 17 s on 16 vCPUs (AMD EPYC).", "r²SCAN single point with band energies (28 atoms, 24 k-points, bands at 11 k-points): 15 s on 4 vCPUs (AMD EPYC).", "Together these used 13 vCPU-minutes."]}}